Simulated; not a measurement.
{"formula": "SrPdAgZn", "space_group": "R3m", "property": "electric field gradients and quadrupole couplings", "method": {"name": "r²SCAN", "program": "our DFT code", "known_error": "In our tests on 74 crystals, 83 quadrupole couplings of various elements lay typically 10% from the measured ones, and within 25% four times in five, though small ones can be far off."}, "notes": ["The gradients are for atoms at rest. Vzz is the tensor's principal value of largest size. A coupling is the size of eQVzz/h, for the isotope's tabulated quadrupole moment Q (Stone, IAEA, INDC(NDS)-0833, 2021).", "The gradient at Pd is what is left of large parts that cancel. In our repeats of gradients over 0.3 × 10²¹ V/m² that passed our other checks, our DFT code's and VASP's sizes differed by over a quarter at 3 of 36 sites of Pd and 12 of 55 of Pt."], "caution": "Some of these results are doubtful; see the notes after them.", "values": {"sites": {"Sr": {"Vzz_1e21_V_per_m2": -5.75, "asymmetry": 0.0, "isotope": "87Sr", "quadrupole_coupling_size_MHz": 42.4, "highest_NQR_line_MHz": 7.06}, "Pd": {"Vzz_1e21_V_per_m2": 6.56, "asymmetry": 0.0, "isotope": "105Pd", "quadrupole_coupling_size_MHz": 105, "highest_NQR_line_MHz": 31.4}, "Ag": {"Vzz_1e21_V_per_m2": 10.4, "asymmetry": 0.0}, "Zn": {"Vzz_1e21_V_per_m2": 7.03, "asymmetry": 0.0, "Vzz_axis": "along c", "isotope": "67Zn", "quadrupole_coupling_size_MHz": 20.8, "highest_NQR_line_MHz": 6.23}}}, "structure": {"cell": {"a": 4.471, "c": 15.895}, "sites": [["Sr", "3a", 0, 0, 0], ["Pd", "3a", 0, 0, 0.1993], ["Ag", "3a", 0, 0, 0.8009], ["Zn", "3a", 0, 0, 0.5144]], "relaxed_in": "r²SCAN", "starting_structure": "a calculated one from the Alexandria database"}, "ground_state": {"method": "r²SCAN", "program": "our DFT code", "energy_above_hull_meV_per_atom": 59, "magnetic_order": "none"}, "notes_on_the_results": {"notes": ["At Sr, Pd and Ag, a coarser mesh of k-points may change the gradient by up to a quarter, or by 0.04 × 10²¹ V/m² where it is small."]}, "run_times": {"this_property": ["Our DFT code, r²SCAN single point with electric field gradients, 2 runs (4 atoms): 25 s (5,324 k-points) and 33 s (12,800 k-points) on 16 vCPUs (Intel Xeon)."]}}